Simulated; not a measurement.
{"formula": "K2LiIrH6", "space_group": "P-3m1", "property": "refractive index and optical absorption", "method": {"name": "r²SCAN by independent particles, moved to HSE06's gap, without excitons, local fields, phonons or spin–orbit coupling", "program": "dft", "known_error": "In our tests on 54 crystals with direct gaps over 1.2 eV, it missed the refractive index measured below the gap by 3% on average, while Abbe numbers were about a quarter too high, and absorption near the edge was often only half the measured."}, "notes": ["If p, d or f levels of Ir form a band edge, spin–orbit coupling mixes them, which can brighten a weak or forbidden transition, though not one that parity forbids, and can shrink the spread between polarisations.", "If this gap lies between the filled and the empty d levels of Ir, excitations within that shell can absorb light far below it.", "The onsets share the error of HSE06's gap. In our tests on nine compounds of Pd, Pt or Ir without moments, none an oxide, fluoride or chloride, HSE06 missed the measured gap by 0.3 eV on average, either way.", "The remaining notes are on the crystal's structure and ground state.", "The gap in r²SCAN is typically 20 to 30% too narrow, by our tests.", "With spin–orbit coupling a gap in r²SCAN is usually too narrow, so it needn't be nearer the real one than the gap without."], "caution": "Some of these results are doubtful; see the notes after them.", "structure": {"cell": {"a": 5.724, "c": 4.919}, "sites": [["K", "2d", "1/3", "2/3", 0.2854], ["Li", "1a", 0, 0, 0], ["Ir", "1b", 0, 0, 0.5], ["H", "6i", 0.1381, 0.8619, 0.6984]], "relaxed_in": "r²SCAN", "starting_structure": "a calculated one from the Alexandria database"}, "values": {"refractive_index_at_long_wavelengths": 1.74, "electronic_permittivity": 3.04, "refractive_index_at_589_nm": 1.78, "refractive_index_at_589_nm_by_polarisation": {"across c": 1.76, "along c": 1.82}, "birefringence_at_long_wavelengths": 0.047, "birefringence_at_589_nm": 0.054, "abbe_number": 29, "onset_of_direct_absorption_at_1_per_μm_eV": 4.94, "onset_above_band_gap_eV": 0.3, "onset_of_direct_absorption_at_10_per_μm_eV": 5.98, "direct_absorption_at_589_nm_per_μm": 0, "efficiency_of_an_ideal_solar_cell_0.5_μm_thick_by_direct_absorption_percent": 0.0}, "ground_state": {"method": "r²SCAN", "program": "dft", "energy_above_hull_meV_per_atom": 0, "magnetic_order": "none"}, "notes_on_the_results": {"notes": ["Every transition is moved up by 0.97 eV, which makes the least direct gap 4.69 eV, as in HSE06. The band gap in HSE06 is 4.63 eV, and without phonons nothing is absorbed between the two.", "The transition across r²SCAN's least direct gap, at L, is forbidden or nearly so: its Kane energy 2|p|²/m is under 0.01 eV. The first transition at that point whose mean Kane energy is 1 eV or more lies 1.31 eV higher.", "Some polarisation reaches 1 per μm at 4.88 eV, and at 5.35 eV all of them do, a spread of 0.47 eV. By axis, it is first reached at 5.35 eV across c and 4.88 eV along c.", "Up to 12 eV, the mean ε₂, smoothed by 0.1 eV, has peaks of 6.6 at 6.6 eV, 3.5 at 8.4 eV and 2.4 at 10.4 eV.", "Spin–orbit coupling, which is left out, narrows the least direct gap by 0.29 eV, and may move the onsets by as much."]}, "run_times": {"this_property": ["HSE06 single point (10 atoms, 48 k-points): 6 s on 16 vCPUs (Intel Xeon).", "r²SCAN single point with independent-particle optics (10 atoms, 150 k-points, 58 bands, k·p interpolation between the k-points): 22 s on 4 vCPUs (Intel Xeon).", "r²SCAN single point with independent-particle optics (10 atoms, 150 k-points, 1 k-point for the optics, 23 empty bands): 8 s on 4 vCPUs (Intel Xeon).", "Together these used 3.6 vCPU-minutes."]}}